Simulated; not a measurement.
{"formula": "AlNSeBr3", "space_group": "P2_1/c", "property": "Bader charges", "method": {"name": "r²SCAN+rVV10, with Bader's analysis of the density", "program": "our DFT code", "known_error": "In our tests on over 100 crystals, our DFT code's and VASP's mean charges of an element differed by 0.01 e in the median, and by about 0.3 e at most, in perchlorates, where our DFT code's match a calculation with all the electrons."}, "notes": ["A Bader charge is not an oxidation state: in a salt it's usually smaller, and in an alloy it also counts how the atoms share the space.", "Our own script averages the atoms' charges, and gives any maximum of the density on a bond between two like atoms of a non-metal or metalloid to those atoms.", "The remaining notes are on the crystal's structure and ground state.", "In a crystal of molecules, the gap in r²SCAN+rVV10 was typically 35 to 45% narrower than by G₀W₀ in our tests."], "structure": {"cell": {"a": 7.612, "b": 9.82, "c": 9.891, "beta": 116.22}, "sites": [["Al", "4e", 0.2297, 0.1291, 0.3437], ["N", "4e", 0.1051, 0.0466, 0.4519], ["Se", "4e", 0.1591, 0.5351, 0.13], ["Br", "4e", 0.0568, 0.6718, 0.3716], ["Br", "4e", 0.384, 0.1751, 0.9547], ["Br", "4e", 0.4075, 0.5332, 0.7894]], "relaxed_in": "r²SCAN+rVV10", "starting_structure": "a calculated one from the Materials Project"}, "values": {"mean_charges_e": {"Al": 2.4, "N": -1.36, "Se": 1.19, "Br": -0.74}, "mean_basin_volumes_Å3": {"Al": 4.9, "N": 15.1, "Se": 23.3, "Br": 40.4}}, "ground_state": {"method": "r²SCAN+rVV10", "program": "our DFT code", "energy_above_hull_meV_per_atom": 184, "magnetic_order": "none"}, "run_times": {"this_property": ["Our DFT code, r²SCAN+rVV10 single point with Bader charges (24 atoms, 72 k-points): 22 s on 16 vCPUs (AMD EPYC)."]}}